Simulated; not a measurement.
{"material": "V₃Pd on SiGe(110)", "family": "metallic compounds on silicon and germanium", "design": {"semiconductor": "SiGe", "face": "(110)", "contact": "V3Pd"}, "name": "V₃Pd on SiGe(110)", "semiconductor": "SiGe", "semiconductor_face": "(110)", "contact": "V3Pd", "contact_structure": "relaxed from COD 1523039", "contact_space_group": "Pm-3n", "spin": "none, so any magnetic order is left out", "terminating_element": null, "segregated_element": null, "method": "Periodic cells of alternating semiconductor and contact, each with two interfaces and its own orientation of the contact, which takes the strain. The learned potential PET-MAD chose each cell's endings and arrangement. Our DFT code then relaxed all but the semiconductor's middle in r²SCAN (PAW, 480 eV). A barrier joins r²SCAN's Fermi level to the bulk's HSE06 band edges through the electrostatic potential in that middle, with spin–orbit coupling in the valence edge. It and the interface energy are means of the cell's two interfaces. The interface energy is against the bulk semiconductor and the strained contact, whose strain energy is the learned potential's, at the chemical potentials given, which are in the middle of any range that is left free, and against the pure element for any added atoms. That with no reservoir has each cell at the potentials that favour it least, of those that the two crystals allow. A relaxation has settled once its forces are under 0.12 eV/Å and the next step promises under 0.03 eV, or once they are under 0.35 eV/Å and two steps have gained under 0.03 eV.", "check_against_measurements": {"summary": "This method failed its comparison with measurements on such contacts. Against published barriers of 12 compound contacts on Si and Ge, half of them sputtered nitrides and most with one reading, it was 0.30 eV off (root mean square). The difference between two contacts was 0.36 eV off, which is worse than the 0.26 eV of predicting none, and had the right sign in only 7 of 18 pairs that differ by 0.2 eV or more. Three of the nitrides, including the worst miss, had an amorphous layer at the interface, which the calculation lacks, but it fails without them too. SiGe and interface energies are unchecked. So these values are this method's, and aren't known to be a real contact's.", "properties": {}}, "notes": ["every interface is clean and at 0 K; the search lets the outer 3 to 4 Å of each crystal mix, which for a reactive metal can take up most or all of the contact, as that may be only 11 Å thick", "the search is short and can miss the lowest arrangement, and the barriers have no image lowering or band bending", "the k-mesh is shifted to leave out the zone's centre, so states at a band's very edge aren't sampled; a negative barrier means that the Fermi level lies in the band, and its size is rough", "VASP supplied the band edges' small steps from the k-mesh to the true extrema, and the spin–orbit shift", "SiGe is an ordered crystal, which stands for the alloy with equal parts"], "caution": "Some of these results are doubtful; see the notes after them.", "electron_barrier_eV": 0.66, "hole_barrier_eV": 0.37, "hse06_band_gap_eV": 1.03, "interface_energy_J_per_m2": 0.29, "interface_energy_with_no_reservoir_J_per_m2": 0.3, "values_are": "means over the cells", "cells_without_a_result": 0, "barrier_standard_error_eV": 0.14, "barrier_standard_error_is": "from the 0.14 eV by which such a contact's cells usually scatter", "chemical_potentials_against_the_elements_eV": {"Si": 0.01, "Ge": 0.01, "V": -0.09, "Pd": -0.3}, "cells": [{"contact_face": "(110)", "contact_strains_percent": [0.4, 0.4], "area_angstrom2": 65.2, "formula": "Ge39Pd16Si39V49", "electron_barrier_eV": 0.66, "hole_barrier_eV": 0.37, "interface_energy_J_per_m2": 0.29, "k_mesh": [4, 4, 1], "largest_force_eV_per_angstrom": 0.109, "relaxation_settled": true, "thickest_mixed_layer_angstrom": 1.9, "contact_atoms": 65, "contact_atoms_over_3.6_angstrom_from_the_semiconductors": 35, "structure_from_the_learned_potential": {"lattice_angstrom": [[3.921, 5.545, 0.0], [-7.841, 5.545, 0.0], [2.995, 0.598, 38.366]], "species": ["V", "V", "V", "V", "V", "V", "V", "V", "Si", "V", "V", "V", "Pd", "Pd", "Pd", "Pd", "Si", "Ge", "V", "Ge", "Si", "Ge", "Ge", "Si", "Ge", "Si", "Ge", "Si", "Si", "Si", "Ge", "Ge", "Si", "Ge", "Si", "Si", "Si", "Ge", "Ge", "Ge", "Si", "Si", "Si", "Ge", "Ge", "Ge", "Si", "Si", "Si", "Ge", "Ge", "Ge", "Si", "Si", "Si", "Ge", "Ge", "Ge", "Si", "Si", "Si", "Ge", "Ge", "Ge", "Si", "Si", "Si", "Ge", "Ge", "Ge", "Si", "Si", "Si", "Ge", "Ge", "Ge", "Ge", "Ge", "Si", "Si", "Si", "Ge", "Si", "Ge", "Si", "Ge", "Ge", "Si", "Ge", "V", "V", "Ge", "Ge", "Si", "Si", "V", "V", "V", "Si", "V", "V", "V", "V", "V", "V", "V", "V", "Pd", "Pd", "Pd", "Pd", "V", "V", "V", "V", "V", "V", "V", "V", "V", "V", "V", "V", "Pd", "Pd", "Pd", "Pd", "V", "V", "V", "V", "V", "V", "V", "V", "V", "V", "V", "V", "Pd", "Pd", "Pd", "Pd"], "cartesian_positions_angstrom": [[-5.066, 4.424, -15.396], [-1.113, 1.599, -15.385], [-2.12, 4.371, -15.379], [-5.957, 7.278, -15.331], [-1.626, 7.117, -14.516], [-3.664, 8.478, -14.496], [2.255, 4.288, -14.458], [0.304, 5.717, -14.44], [-6.974, 5.835, -13.695], [-0.137, 2.902, -13.739], [-3.176, 2.911, -13.715], [-4.164, 5.799, -13.731], [-1.774, 9.319, -12.925], [2.397, 6.346, -12.906], [-1.719, 5.043, -12.802], [-5.516, 7.828, -12.442], [-2.835, 7.251, -12.244], [0.76, 4.488, -12.029], [-0.151, 7.135, -11.951], [-4.09, 9.827, -11.915], [-1.692, 2.854, -11.642], [-3.792, 4.21, -11.475], [-5.85, 6.95, -10.058], [0.077, 5.53, -9.908], [-1.966, 6.933, -9.852], [-3.888, 11.09, -9.841], [-1.909, 1.447, -9.7], [-3.929, 5.577, -9.582], [-5.884, 8.263, -7.994], [-1.959, 8.323, -7.871], [0.039, 4.166, -7.886], [-3.936, 9.678, -7.89], [-1.942, 2.821, -7.764], [-3.925, 4.142, -7.716], [-3.94, 5.577, -5.832], [-7.829, 5.522, -5.909], [0.013, 5.55, -5.904], [-1.959, 6.932, -5.898], [-5.898, 6.962, -5.93], [1.986, 6.921, -5.861], [-1.96, 8.317, -3.921], [-5.881, 8.317, -3.921], [-1.96, 2.772, -3.921], [-3.921, 4.158, -3.921], [-3.921, 9.703, -3.921], [0.0, 4.158, -3.921], [-3.921, 5.545, -1.96], [0.0, 0.0, -1.96], [0.0, 5.545, -1.96], [-1.96, 6.931, -1.96], [-5.881, 6.931, -1.96], [1.96, 6.931, -1.96], [-1.96, 8.317, 0.0], [-5.881, 8.317, 0.0], [-1.96, 2.772, 0.0], [-3.921, 4.158, 0.0], [-3.921, 9.703, 0.0], [0.0, 4.158, 0.0], [-3.921, 5.545, 1.96], [-7.841, 5.545, 1.96], [0.0, 5.545, 1.96], [-1.96, 6.931, 1.96], [-5.881, 6.931, 1.96], [1.96, 6.931, 1.96], [-1.96, 8.317, 3.921], [1.96, 2.772, 3.921], [-1.96, 2.772, 3.921], [-3.921, 4.158, 3.921], [-3.921, 9.703, 3.921], [0.0, 4.158, 3.921], [-3.945, 5.555, 5.852], [-7.837, 5.507, 5.953], [0.009, 5.58, 5.849], [-1.983, 6.924, 5.878], [-5.903, 6.942, 5.901], [2.0, 6.932, 5.905], [-3.932, 4.003, 7.68], [0.011, 4.234, 7.806], [-5.886, 8.362, 7.86], [-2.036, 8.272, 7.868], [-1.902, 2.77, 7.889], [-3.93, 9.735, 8.013], [-3.941, 5.282, 9.623], [-5.855, 6.87, 9.743], [0.079, 5.675, 9.749], [-1.98, 6.928, 9.856], [-1.876, 1.576, 10.014], [3.864, 5.545, 10.145], [0.138, 3.835, 11.294], [-5.083, 8.982, 11.347], [-3.956, 6.504, 11.524], [-2.563, 8.502, 12.076], [-2.562, 4.447, 12.252], [1.504, 5.643, 12.283], [-6.419, 6.937, 12.279], [-1.236, 2.271, 12.664], [-4.013, 10.524, 12.8], [-5.014, 4.896, 12.943], [-0.154, 7.547, 13.192], [1.364, 3.563, 13.653], [-4.494, 7.76, 13.703], [-0.556, 5.007, 13.755], [-2.502, 6.413, 13.8], [1.844, 6.386, 14.586], [-2.043, 9.089, 14.619], [-6.96, 6.388, 14.61], [-3.01, 3.642, 14.654], [-0.579, 2.911, 15.378], [-4.517, 9.828, 15.384], [-4.506, 5.696, 15.447], [-0.581, 7.046, 15.555], [-3.058, 7.777, 16.307], [0.906, 4.953, 16.266], [-2.052, 4.986, 16.318], [-5.981, 7.758, 16.269], [-4.49, 3.627, 17.142], [-0.586, 0.817, 17.091], [-2.516, 2.231, 17.124], [-6.473, 4.979, 17.112], [-4.009, 6.389, 17.982], [-0.098, 3.589, 17.932], [-1.084, 6.366, 17.991], [-4.992, 9.146, 17.959], [-2.546, 4.3, 18.832], [-6.469, 7.061, 18.798], [-2.534, 8.466, 18.813], [1.366, 5.674, 18.79], [-4.99, 5.008, 19.7], [-1.082, 2.197, 19.632], [-0.082, 7.764, 19.641], [-4.023, 10.536, 19.624], [-2.552, 6.384, 20.507], [1.371, 3.588, 20.469], [-0.583, 4.97, 20.483], [-4.502, 7.759, 20.497], [-2.039, 9.174, 21.311], [1.863, 6.367, 21.323], [-3.022, 3.607, 21.358], [-6.964, 6.384, 21.361], [-0.57, 7.065, 22.137], [-4.518, 9.854, 22.14], [-4.519, 5.675, 22.259], [-0.596, 2.879, 22.16]]}, "structure_relaxed_in_r2scan": {"lattice_angstrom": [[3.921, 5.545, 0.0], [-7.841, 5.545, 0.0], [3.028, 0.618, 38.353]], "species": ["V", "V", "V", "V", "V", "V", "V", "V", "Si", "V", "V", "V", "Pd", "Pd", "Pd", "Pd", "Si", "Ge", "V", "Ge", "Si", "Ge", "Ge", "Si", "Ge", "Si", "Ge", "Si", "Si", "Si", "Ge", "Ge", "Si", "Ge", "Si", "Si", "Si", "Ge", "Ge", "Ge", "Si", "Si", "Si", "Ge", "Ge", "Ge", "Si", "Si", "Si", "Ge", "Ge", "Ge", "Si", "Si", "Si", "Ge", "Ge", "Ge", "Si", "Si", "Si", "Ge", "Ge", "Ge", "Si", "Si", "Si", "Ge", "Ge", "Ge", "Si", "Si", "Si", "Ge", "Ge", "Ge", "Ge", "Ge", "Si", "Si", "Si", "Ge", "Si", "Ge", "Si", "Ge", "Ge", "Si", "Ge", "V", "V", "Ge", "Ge", "Si", "Si", "V", "V", "V", "Si", "V", "V", "V", "V", "V", "V", "V", "V", "Pd", "Pd", "Pd", "Pd", "V", "V", "V", "V", "V", "V", "V", "V", "V", "V", "V", "V", "Pd", "Pd", "Pd", "Pd", "V", "V", "V", "V", "V", "V", "V", "V", "V", "V", "V", "V", "Pd", "Pd", "Pd", "Pd"], "cartesian_positions_angstrom": [[-5.107, 4.387, -15.399], [-1.165, 1.566, -15.422], [-2.136, 4.373, -15.367], [-5.964, 7.267, -15.322], [-1.633, 7.117, -14.53], [-3.656, 8.441, -14.458], [2.193, 4.293, -14.42], [0.285, 5.728, -14.436], [-6.977, 5.815, -13.695], [-0.103, 2.877, -13.739], [-3.189, 2.922, -13.72], [-4.187, 5.805, -13.72], [-1.764, 9.306, -12.906], [2.394, 6.352, -12.916], [-1.754, 5.036, -12.833], [-5.536, 7.791, -12.416], [-2.796, 7.218, -12.22], [0.7, 4.502, -12.015], [-0.116, 7.151, -11.92], [-4.127, 9.813, -11.944], [-1.657, 2.877, -11.663], [-3.774, 4.177, -11.44], [-5.84, 6.946, -10.041], [0.102, 5.552, -9.862], [-1.964, 6.929, -9.83], [-3.893, 11.078, -9.848], [-1.88, 1.484, -9.712], [-3.918, 5.566, -9.573], [-5.878, 8.26, -7.973], [-1.952, 8.326, -7.855], [0.055, 4.176, -7.854], [-3.934, 9.681, -7.885], [-1.934, 2.83, -7.757], [-3.921, 4.143, -7.707], [-3.933, 5.57, -5.829], [-7.83, 5.521, -5.904], [0.017, 5.566, -5.888], [-1.96, 6.935, -5.894], [-5.894, 6.953, -5.924], [1.994, 6.927, -5.858], [-1.96, 8.317, -3.921], [-5.881, 8.317, -3.921], [-1.96, 2.772, -3.921], [-3.921, 4.158, -3.921], [-3.921, 9.703, -3.921], [0.0, 4.158, -3.921], [-3.921, 5.545, -1.96], [0.0, 0.0, -1.96], [0.0, 5.545, -1.96], [-1.96, 6.931, -1.96], [-5.881, 6.931, -1.96], [1.96, 6.931, -1.96], [-1.96, 8.317, 0.0], [-5.881, 8.317, 0.0], [-1.96, 2.772, 0.0], [-3.921, 4.158, 0.0], [-3.921, 9.703, 0.0], [0.0, 4.158, 0.0], [-3.921, 5.545, 1.96], [-7.841, 5.545, 1.96], [0.0, 5.545, 1.96], [-1.96, 6.931, 1.96], [-5.881, 6.931, 1.96], [1.96, 6.931, 1.96], [-1.96, 8.317, 3.921], [1.96, 2.772, 3.921], [-1.96, 2.772, 3.921], [-3.921, 4.158, 3.921], [-3.921, 9.703, 3.921], [0.0, 4.158, 3.921], [-3.938, 5.555, 5.858], [-7.839, 5.517, 5.936], [0.005, 5.57, 5.849], [-1.975, 6.924, 5.878], [-5.9, 6.942, 5.892], [1.988, 6.933, 5.908], [-3.921, 4.019, 7.692], [0.004, 4.222, 7.806], [-5.876, 8.36, 7.84], [-2.018, 8.274, 7.862], [-1.912, 2.768, 7.898], [-3.915, 9.739, 7.989], [-3.928, 5.245, 9.682], [-5.87, 6.851, 9.718], [0.069, 5.646, 9.755], [-1.98, 6.956, 9.868], [-1.862, 1.541, 10.011], [3.872, 5.53, 10.106], [0.124, 3.799, 11.31], [-5.096, 8.964, 11.285], [-4.013, 6.537, 11.552], [-2.549, 8.494, 12.02], [-2.559, 4.429, 12.168], [1.514, 5.623, 12.26], [-6.446, 6.946, 12.248], [-1.223, 2.244, 12.696], [-4.008, 10.521, 12.748], [-5.041, 4.907, 12.957], [-0.175, 7.556, 13.208], [1.388, 3.549, 13.648], [-4.502, 7.75, 13.671], [-0.522, 5.004, 13.702], [-2.522, 6.404, 13.767], [1.864, 6.371, 14.554], [-2.089, 9.077, 14.582], [-6.922, 6.423, 14.597], [-2.988, 3.698, 14.608], [-0.582, 2.933, 15.393], [-4.514, 9.835, 15.384], [-4.501, 5.697, 15.455], [-0.564, 7.062, 15.532], [-3.046, 7.771, 16.288], [0.899, 4.971, 16.262], [-2.041, 5.012, 16.258], [-5.977, 7.765, 16.28], [-4.486, 3.62, 17.12], [-0.594, 0.831, 17.061], [-2.524, 2.239, 17.102], [-6.474, 4.982, 17.074], [-4.005, 6.411, 17.977], [-0.087, 3.603, 17.941], [-1.081, 6.346, 17.988], [-5.004, 9.139, 17.944], [-2.54, 4.31, 18.803], [-6.47, 7.052, 18.795], [-2.531, 8.473, 18.804], [1.386, 5.686, 18.787], [-4.982, 4.993, 19.682], [-1.087, 2.209, 19.604], [-0.076, 7.786, 19.626], [-4.003, 10.544, 19.616], [-2.547, 6.383, 20.504], [1.384, 3.591, 20.455], [-0.583, 4.984, 20.475], [-4.506, 7.762, 20.486], [-2.025, 9.194, 21.312], [1.872, 6.367, 21.327], [-3.026, 3.574, 21.34], [-6.996, 6.361, 21.361], [-0.582, 7.063, 22.124], [-4.509, 9.836, 22.134], [-4.524, 5.666, 22.24], [-0.578, 2.904, 22.131]]}}], "notes_on_the_results": {"notes": ["in its cell the two crystals have mixed, so the interface isn't abrupt: the barrier there is that of the mixed layer found, and not of the contact's own crystal and face, and the interface energy includes the heat of that reaction, as far as this thin cell and short search let it go"]}, "run_times": ["structure search with the learned potential PET-MAD (143 atoms): 615 s on 16 vCPUs (Intel Xeon).", "r²SCAN relaxation in our DFT code (143 atoms): 111 s on 16 vCPUs (AMD EPYC).", "r²SCAN single point in our DFT code (143 atoms): 923 s on 16 vCPUs (AMD EPYC)."]}